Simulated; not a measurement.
{"formula": "BaAl4Se7", "space_group": "Pc", "property": "lattice thermal conductivity", "of": {"temperature_K": 300}, "method": {"name": "the phonons' Boltzmann equation with three-phonon, four-phonon and isotope scattering, and wave-like tunnelling between branches, on forces from r²SCAN+rVV10", "program": "The DFT code, phono3py 4.13 and FourPhonon 1.3, with our own scripts for the force constants", "known_error": "In our test of r²SCAN near 300 K on 7 crystals with such strongly damped phonons, it was typically a factor of 1.4 from the measured value, and mostly too low."}, "notes": ["The conductivity is a mean over directions, for the perfect lattice as it is at 0 K, whether or not that survives to this temperature.", "The force constants were fitted to the forces in 142 randomly displaced supercells, with Born charges found by perturbation theory with r²SCAN.", "The strongest bonds set the cubic forces' share, which says little of a loosely held atom.", "The carriers' medians are weighted by the heat that each mode carries, and that of the free path needn't be the product of the other two. These medians follow whichever modes still carry the heat, so more scattering can raise them.", "Branches are counted from the lowest at each wavevector.", "The phonons' mesh has 315 wavevectors, and a listed mode's share of the heat is that of all its equivalent wavevectors together. The modes nearest Γ also stand for the longer waves that the mesh misses, so their shares, and those of the lowest frequencies, depend on the mesh. The four-phonon rates are sampled at random, so the lifetime and share of a mode that is scattered mostly that way can be far off.", "Tunnelling between branches is in the conductivity, and is left out of the shares of the heat and of the medians.", "An element's sites are numbered in the order in which the structure lists them.", "Wavevectors q are in the reciprocal axes of the conventional cell.", "The remaining notes are on the crystal's structure and ground state.", "The gap in r²SCAN+rVV10 is typically 20 to 30% too narrow, by our tests."], "caution": "Some of these results are doubtful; see the notes after them.", "structure": {"cell": {"a": 7.652, "b": 6.523, "c": 14.704, "beta": 121.17}, "sites": [["Ba", "2a", 0, 0.1444, 0], ["Al", "2a", 0.0739, 0.3452, 0.3184], ["Al", "2a", 0.3296, 0.1345, 0.8209], ["Al", "2a", 0.559, 0.338, 0.3051], ["Al", "2a", 0.5652, 0.4882, 0.0445], ["Se", "2a", 0.0025, -0.0003, 0.2673], ["Se", "2a", 0.2393, 0.394, 0.5025], ["Se", "2a", 0.2402, 0.4791, 0.739], ["Se", "2a", 0.4703, 0.0125, 0.2253], ["Se", "2a", 0.5596, 0.1358, 0.0061], ["Se", "2a", 0.7481, 0.4745, 0.7401], ["Se", "2a", 0.7788, 0.3522, 0.4913]], "relaxed_in": "r²SCAN+rVV10", "starting_structure": "a measured one from the Crystallography Open Database"}, "values": {"conductivity_W_per_m_K": 0.5, "conductivity_by_axis_W_per_m_K": {"a": 0.57, "b": 0.49, "c": 0.47}, "principal_conductivities_W_per_m_K": [0.44, 0.49, 0.57], "isotopically_pure_conductivity_W_per_m_K": 0.51, "conductivity_in_100_nm_grains_W_per_m_K": 0.47, "conductivity_by_axis_within_one_100_nm_grain_W_per_m_K": {"a": 0.55, "b": 0.47, "c": 0.44}, "frequency_below_which_heat_is_carried_in_100_nm_grains_cm-1": {"50%": 91, "90%": 329}, "percent_of_heat_by_the_lowest_three_branches_in_100_nm_grains": 26, "lattice_thermal_diffusivity_mm2_per_s": 0.35, "isochoric_heat_capacity_MJ_per_m3_K": 1.44, "heat_carriers": {"median_free_path_nm": 1.5, "median_speed_km_per_s": 0.91, "median_lifetime_ps": 2.1, "percent_of_heat_capacity_that_carries_half_the_heat": 7.3}, "frequency_below_which_heat_is_carried_cm-1": {"50%": 79, "90%": 324}, "percent_of_heat_by_frequency_cm-1": {"0 to 50": 41, "50 to 100": 16, "100 to 150": 19, "150 to 200": 6, "200 to 250": 4, "250 to 300": 2, "300 to 350": 5, "350 to 400": 5, "over 400": 3}, "percent_of_heat_by_branch": {"1": 15, "2": 12, "3": 4, "4": 7, "5": 2, "6": 1, "7 to 72": 60}, "modes_that_carry_the_most_heat": [{"branch": 2, "at": "q = (0, 0, 1/5)", "equivalent_wavevectors": 2, "frequency_cm-1": 12, "speed_km_per_s": 2.0, "lifetime_ps": 42, "percent_of_heat": 4.2}, {"branch": 4, "at": "q = (0, 1/9, 0)", "equivalent_wavevectors": 2, "frequency_cm-1": 21, "speed_km_per_s": 3.3, "lifetime_ps": 8.1, "percent_of_heat": 2.3}, {"branch": 4, "at": "q = (0, 1/9, 1/5)", "equivalent_wavevectors": 4, "frequency_cm-1": 24, "speed_km_per_s": 2.7, "lifetime_ps": 6.3, "percent_of_heat": 2.1}, {"branch": 1, "at": "q = (1/7, 0, −1/5)", "equivalent_wavevectors": 2, "frequency_cm-1": 13, "speed_km_per_s": 2.0, "lifetime_ps": 16, "percent_of_heat": 1.9}, {"branch": 2, "at": "q = (0, 1/9, 1/5)", "equivalent_wavevectors": 4, "frequency_cm-1": 17, "speed_km_per_s": 2.1, "lifetime_ps": 9.5, "percent_of_heat": 1.9}, {"branch": 1, "at": "q = (1/7, 1/9, −1/5)", "equivalent_wavevectors": 4, "frequency_cm-1": 17, "speed_km_per_s": 1.8, "lifetime_ps": 12, "percent_of_heat": 1.8}, {"branch": 1, "at": "q = (0, 1/9, 1/5)", "equivalent_wavevectors": 4, "frequency_cm-1": 16, "speed_km_per_s": 1.8, "lifetime_ps": 11, "percent_of_heat": 1.6}, {"branch": 1, "at": "q = (0, 0, 1/5)", "equivalent_wavevectors": 2, "frequency_cm-1": 7, "speed_km_per_s": 1.2, "lifetime_ps": 42, "percent_of_heat": 1.5}], "heat_capacity_weighted_anharmonic_linewidth_percent_of_frequency": 5.2, "cubic_forces_at_classical_thermal_displacements_percent_of_harmonic": 17, "four_phonon_percent_of_heat_carrying_phonons_scattering": 18, "tunnelling_percent_of_conductivity": 43}, "ground_state": {"method": "r²SCAN+rVV10", "program": "dft", "energy_above_hull_meV_per_atom": 14, "magnetic_order": "none"}, "notes_on_the_results": {"notes": ["The direction of the lowest principal value lies along the normal to a and b.", "The conductivity would be 20% higher without four-phonon scattering, and unchanged in the relaxation-time approximation.", "Our own correction for the longest sound waves, which phono3py's mesh samples poorly, gives 6% of the conductivity.", "The grains' walls are taken to scatter every phonon. The conductivity in grains includes 0.21 W/(m K) of tunnelling, which was calculated again with the walls' scattering added to the modes' widths. The values by axis within one grain include tunnelling.", "Tunnelling isn't calculated again for the mean values without four-phonon scattering and with one isotope of each element, but is held at 0.21 W/(m K).", "By the fitted force constants, the lowest optical mode at Γ is 17 cm⁻¹, with 60% of its kinetic energy on Se (26% on Se1 and 24% on Se4) and 36% on Ba; and the lowest mode of the waves that double the cell, at q = (1/2, 0, 0), is 13 cm⁻¹, with 66% of its kinetic energy on Se (25% on Se5 and 24% on Se1) and 30% on Ba. Under 40 cm⁻¹ the fit can be off by tens of cm⁻¹, and can hide a weak instability. A mode can be low because its atoms are heavy, so these shares needn't show which atom is held most loosely.", "At 300 K its phonons are strongly damped. Heat then also shifts their frequencies, which is left out, and can change the value by a third or more.", "In its harmonic spectrum, by frozen waves, a mode at Γ or on the zone's boundary is too soft, beside the calculation's noise, to be sure of its frequency or that it's real."]}, "run_times": {"this_property": ["Drawing of randomly displaced supercells: 5 s on 4 vCPUs (AMD EPYC).", "r²SCAN+rVV10 single point, 146 runs: from 19 s (72 atoms, 6 k-points) to 91 s (120 atoms, 6 k-points) on 16 vCPUs (AMD EPYC), summing to 86 min.", "r²SCAN DFPT permittivity and Born charges with their ground state (24 atoms, 24 k-points, further k-points of its own for the field's response): 69 s on 16 vCPUs (AMD EPYC).", "phono3py and FourPhonon, phonon Boltzmann transport with three-phonon scattering and randomly sampled four-phonon processes, after a fit of force constants to given forces (24 atoms, 315 three-phonon q-points): 31 min on 16 vCPUs (AMD EPYC).", "Together these used 31 vCPU-hours."]}}